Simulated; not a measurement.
{"formula": "AuGa", "space_group": "I4/mcm", "property": "Bader charges", "method": {"name": "r²SCAN, with Bader's analysis of the density", "program": "our DFT code", "known_error": "In our tests on over 100 crystals, our DFT code's and VASP's mean charges of an element differed by 0.01 e in the median, and by about 0.3 e at most, in perchlorates, where our DFT code's match a calculation with all the electrons."}, "notes": ["A Bader charge is not an oxidation state: in a salt it's usually smaller, and in an alloy it also counts how the atoms share the space.", "Our own script averages the atoms' charges, and gives any maximum of the density on a bond between two like atoms of a non-metal or metalloid to those atoms.", "Electrons between the atoms, as in an electride, count as an atom's unless the density has a maximum there.", "The values leave out spin–orbit coupling."], "structure": {"cell": {"a": 8.728, "c": 4.887}, "sites": [["Au", "8h", 0.1831, 0.6831, 0], ["Ga", "8h", 0.3893, 0.8893, 0]], "relaxed_in": "r²SCAN", "starting_structure": "a calculated one from the Alexandria database"}, "values": {"mean_charges_e": {"Au": -0.64, "Ga": 0.64}, "mean_basin_volumes_Å3": {"Au": 28.9, "Ga": 14.7}}, "ground_state": {"method": "r²SCAN", "program": "our DFT code", "energy_above_hull_meV_per_atom": 67, "magnetic_order": "none"}, "notes_on_the_results": {"notes": ["The basins leave out 6% of the cell, where the density is under 0.001 electrons per bohr³.", "The remaining notes are on the crystal's structure and ground state.", "The crystal lies 67 meV per atom above another structure of this formula, a measured one (COD 9008926) in space group Pnma."]}, "run_times": {"this_property": ["Our DFT code, r²SCAN single point with Bader charges (8 atoms, 500 k-points): 20 s on 4 vCPUs (Intel Xeon)."]}}